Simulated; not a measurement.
{"film": "amorphous In–Hf oxide (In:Hf = 5:1)", "defect": "one added H", "series": "Added H atoms in amorphous In–Hf oxide (In:Hf = 5:1), from site to site", "method": "Plane-wave PAW DFT in our DFT code, at the one k-point (¼, ¼, ¼) and at the film's own fixed lattice. r²SCAN found the structures, with the middle of a smooth cutoff at 330 eV in the searches and then at 540 eV. HSE06, DD-PBE0 and HISS are single points at those structures, at 510 eV. DD-PBE0 has 1/ε∞ = 0.243 of exact exchange, by the film's calculated ε∞, and HISS is a double range-separated hybrid. An even number of electrons was relaxed without spin, and then tested for a lower magnetic state in r²SCAN, but in the hybrids only at saddles with a narrow gap. \"HSE06, relaxed\" is no single point, but has each structure converged again in HSE06. At each charge DFT relaxed starting structures about the site, and for a full shell that stayed there a learned potential proposed more. The lowest form at the site was taken, which needn't be the lowest in the cell. Where hops were searched, it then settled, step by step, into any lower minimum that it reaches with its electrons kept, either over less than 0.2 eV or, if that minimum is no hop away, by a way no higher than its lowest hop. Values are for the settled form unless they say otherwise. H was searched throughout one sphere, of radius 3.5 Å about an O, so its forms lie at different places. At +1 it's a hydroxyl. At −1 it was searched as H⁻ on metal, and separately as a hydroxyl beside two electrons that metals trap within 4.2 Å of the H, and a level takes the lower of those in each method unless it says otherwise. That second search mostly began by drawing two metals together as the O between them made way, or by making room for a lone pair on any Sn, Sb or Ge. It had no learned potential, hops or settling, so how fast its form arises is unknown, and charge 0 wasn't started from it. A formation energy has the Fermi level at the conduction edge, counts O from ½O₂ and H from ½H₂ at rest, and has Kumagai and Oba's correction for a charge's images. A level (q/q′) is the Fermi level at which those charges tie. Levels are counted from the same method's conduction edge in the perfect cell, with its atoms at rest, so a negative one is in the gap and a positive one in the band. That edge is at Γ, from a 2×2×2 mesh. Electrons that spread over more than a quarter of the atoms are the band's, and give no value. Atoms' shares and charges, lengths and harmonic wavenumbers are r²SCAN's. A free energy adds the ideal gas and three modes for each atom that comes or goes, and no other change in the film's vibrations or edges. To see whether the glass itself had relaxed, each full shell's form was undone, with any missing O put back in the best of up to 25 holes. A form one hop away wasn't, and may include such a gain. It's the end of one of the lowest few hops, and others may end lower. A metal counts as bonded to O and to H within 2.65 and 2.45 Å for In and 2.75 and 2.45 Å for Hf. A bond to O is broken or made if it passes that by 0.15 Å on both sides. Coordinates are in Å from the O, the vacant site, the H or the middle of two H.", "film's_making": "The film is modelled by 6 cubic and periodic cells of 155 atoms, with no surface and no hydrogen of their own. They're fully oxidised (In at +3, Hf at +4), so no cation dopes them, and they have no carriers. A learned potential cooled each from a melt, at 30 K/ps from 1,900 to 700 K, at no pressure. Its cations began mixed at random, and cells so small can't show whether they would separate. 5 more of this film's cells were dropped for beginning to crystallise. r²SCAN relaxed the cells to zero pressure, though a cube keeps a shear stress, mostly of 1 to 2 GPa, and aged them: it put a vacancy (neutral, and +2) or a proton at each O, or a hydride beside each metal atom, relaxed, undid that and relaxed again, and kept forms that were over 0.04 eV lower with no O–O or metal–metal bond. A wider search can still find lower ones. A sputtered or ALD film isn't made so, and its structure may differ.", "known_errors": "A random sample of defects was repeated, across some tens of amorphous oxides of In or Sn with various other cations. At the same structures, 34 r²SCAN levels differed in VASP by 0.03 eV, and 70 formation energies by 0.05 (root mean squares; 2 and 4% of the gap). From each method's conduction edge, 136 levels lay on average 0.53 eV higher in r²SCAN than in the RPA with G₀W₀'s edge, and 0.38 higher in HSE06 (20 and 14% of G₀W₀'s gap). DD-PBE0's and HISS's differed from the RPA's by 2 and 4% of it (root mean squares), though their gaps are 19 and 23% wider. None of those was a one-electron level, or that of a hydroxyl's own search. At 16 sites in ten oxides with other cations than In, Ga and Zn, about 50% more starts were added to r²SCAN's search for a hydroxyl at −1. Fourteen kept their energy within 0.05 eV. One came out 0.09 eV higher, and one 0.74 lower, which lowers its level by about a third of r²SCAN's gap. The following tests are of the same methods in amorphous In–Ga–Zn oxides. At 34 sites r²SCAN's search was repeated with twice the effort and another seed. Of their 60 forms, 49 kept their energy within 0.05 eV. Seven came out lower, by up to 0.4 eV (about 30% of r²SCAN's gap), and four higher, by up to 0.75. Forms in five compositions were relaxed again in cells eight times as large, in r²SCAN at the lower cutoff and with no new search. Some bare vacancies then gave their electrons to the band, and fell by 0.4 to 1.5 eV (30% of r²SCAN's gap or more), so the small cell can hold forms that a film wouldn't. They were all three neutral ones whose filled level lay within 0.3 eV of the conduction edge, three of 13 from there to 0.7, and seven of nine at +1 within 0.6, but none of 13 deeper forms. With electrons kept at the defect, 39 levels moved by 0.05 eV (root mean square; 4% of that gap), and 81 formation energies by 0.06, but 20 others, in which more than five atoms move over 0.5 Å, by 0.18 (15%). Those tests were made before the hydroxyl was searched at −1. With about twice the starts its energy stayed within 0.05 eV at 17 of 24 sites, fell at six, by up to 0.3 eV (about 25% of r²SCAN's gap), and rose at one, by 0.4. A site then also starts from the whole cell's other minima, which lowered about one in eight, by a median of 0.3 eV and up to 1.2. Others may be missed by as much. In cells eight times as large, 20 forms with two electrons trapped beside one H were relaxed again too. Five of the nine whose filled level lay over r²SCAN's conduction edge or within 0.3 eV of it gave them to the band, but none of 11 deeper ones. With their electrons kept, their levels moved by 0.05 eV (root mean square; 3% of r²SCAN's gap). With the hydroxyl, 13 r²SCAN levels differed in VASP by 0.02 eV (2% of the gap), and 11 lay on average 0.57 eV over the RPA's, HSE06's 0.36 over, DD-PBE0's 0.04 under and HISS's 0.06 over (19, 12, 1 and 2% of G₀W₀'s gap). The correction for images puts its whole charge at the H, which by a model of two point charges lowers its level by about 0.02 eV.", "lab_check": "Nothing that this method gives for defects in this film has been checked against measurements. Against six measured amorphous oxides with Sn or Mg, HSE06's gaps were on average 31% too narrow, and HISS's and DD-PBE0's 12 and 15% off (root mean squares). What follows is of the same method in oxides of In, Ga and Zn alone. We found no measured thermodynamic level or formation energy of this defect in an amorphous film, so those and their trends with composition are unchecked. r²SCAN and HSE06 make H a shallow donor in crystalline ZnO, In₂O₃ and β-Ga₂O₃, as H or muonium is observed to be, while DD-PBE0 and HISS put its (+1/−1) level 0.3 eV under β-Ga₂O₃'s conduction edge. In dense amorphous InGaZnO₄ each method makes the lowest H⁺ stabler than the lowest H⁻ up to the conduction edge, in all eight cells, and in HSE06 no neutral atom was stable at any of 58 sites, as measured carriers and muons imply. A hydroxyl beside two trapped electrons, which was searched after that check, is stabler than the cell's lowest H⁺ at the edge in one of them in DD-PBE0 and HISS, and in none in r²SCAN or HSE06. With no bar set, H⁻'s filled level there (at the 50 or so sites where it stood out from the valence band) was on average 27% shallower in HSE06 than a measured state that grows with H but may be OH's, and 3 to 6% deeper in HISS and DD-PBE0. Five of hydrogen's harmonic wavenumbers in crystalline ZnO and In₂O₃ were 5.3% from measured ones in r²SCAN (root mean square, with the stretches' anharmonicity taken out), which just misses our bar of 5%. HSE06's gap of amorphous InGaZnO₄ is 21% under measured ones, and DD-PBE0's and HISS's are 8 to 9% over.", "cell": {"atoms": "In50 Hf10 O95", "side_Å": 12.53, "film's_density_g/cm³": 7.47}, "site": "cell 6, site 150, an O that was chosen at random, apart from its cell's others", "cell's_gap_eV": {"r²SCAN": 1.57, "HSE06": 2.51, "DD-PBE0": 3.14, "HISS": 3.43, "HSE06, relaxed": 2.55}, "calculated_static_permittivity_in_the_correction": 18.2, "charges": [{"charge": "+1", "starting_structures": "58, of which 17 went to another place or bonding", "hydrogen_is": "a hydroxyl", "hydrogen": [{"nearest_O_Å": 0.987, "next_O_Å": 1.83, "between_those_O_Å": 2.72, "nearest_O's_metals": "In at 2.16 Å (6 O), In at 2.17 Å (5 O), In at 2.23 Å (5 O)", "Bader_charge_e": 0.62}], "from_the_chosen_site_Å": 1.58, "film's_change": {"furthest_move": "O by 2.02 Å", "move_over_0.5_Å": "10 O and 4 In", "bonds_broken": "8 In–O and 2 Hf–O", "bonds_made": "6 In–O and 2 Hf–O"}, "atoms_within_3.5_Å_xyz": "H 0.00 0.00 0.00; O -0.05 -0.04 -0.99; O 1.06 0.04 1.49; O -2.17 -0.48 0.42; In 1.33 1.53 -1.49; In 1.15 -1.89 -1.35; In -2.13 0.34 -1.49; In 0.19 -1.72 2.14; O 2.67 -0.42 -0.78; O 0.57 2.76 0.10; O -0.09 -2.89 0.16; In 0.98 2.08 2.13; O -1.16 2.29 2.04; O -1.92 2.41 -1.20; In -2.75 0.73 1.94; In 3.15 -0.55 1.36; O 1.12 0.37 -3.27", "H's_wavenumbers_cm⁻¹": [3318, 1112, 856], "formation_energy_eV": {"r²SCAN": -0.88, "HSE06": -0.75, "DD-PBE0": -0.46, "HISS": -0.45, "HSE06, relaxed": -0.7}, "of_which_the_images'_correction_in_r²SCAN_eV": 0.04}, {"charge": "0", "searched_without": "any start from the hydroxyl beside trapped electrons, which with one electron may be a form too, and the lowest", "starting_structures": "2, of which 2 gave electrons to the conduction band", "no_form": "r²SCAN found none here, and the hybrids weren't tried."}, {"charge": "−1", "searched_as": "H⁻ on metal", "starting_structures": "45, of which 9 went to another place or bonding and 9 gave electrons to the conduction band", "hydrogen_is": "H on metal", "hydrogen": [{"nearest_O_Å": 2.328, "its_metals": "In at 1.82 Å (4 O), In at 2.25 Å (5 O)", "Bader_charge_e": -0.46}], "from_the_chosen_site_Å": 2.31, "film's_change": {"furthest_move": "O by 1.22 Å", "move_over_0.5_Å": "4 O and 3 In", "bonds_broken": "9 In–O", "bonds_made": "3 In–O and 1 Hf–O"}, "atoms_within_3.5_Å_xyz": "H 0.00 0.00 0.00; In -0.94 -0.91 -1.27; In 1.08 0.83 1.79; O -0.93 1.63 1.38; O 1.13 1.89 -0.98; O 0.84 -2.10 -0.90; In 2.29 -0.27 -1.21; O 0.06 -1.07 2.38; In -1.86 -0.15 1.98; In -0.91 2.52 -0.60; O -2.21 -1.61 0.37; O 2.62 -0.27 0.82; O -1.84 1.02 -1.84; O 1.01 -0.10 -2.89; In 0.75 -2.71 1.27", "H's_wavenumbers_cm⁻¹": [1500, 850, 750], "highest_filled_Kohn–Sham_level_with_over_8%_on_H,_where_near_or_over_the_valence_edge_eV": {"r²SCAN": -1.2, "HSE06": -1.96, "DD-PBE0": -2.59, "HISS": -2.74, "HSE06, relaxed": -1.98}, "formation_energy_eV": {"r²SCAN": 1.5, "HSE06": 1.33, "DD-PBE0": 1.04, "HISS": 0.94, "HSE06, relaxed": 1.3}, "of_which_the_images'_correction_in_r²SCAN_eV": 0.05}, {"charge": "−1", "searched_as": "a hydroxyl beside two trapped electrons", "starting_structures": "89, of which 61 gave electrons to the conduction band, 5 went to another place or bonding and 6 trapped their charge elsewhere in the film. The structure given was relaxed from a minimum of another search in this cell", "hydrogen_is": "a hydroxyl", "hydrogen": [{"nearest_O_Å": 0.992, "next_O_Å": 1.83, "between_those_O_Å": 2.76, "nearest_O's_metals": "In at 2.12 Å (7 O), Hf at 2.31 Å (7 O), In at 2.35 Å (6 O)", "Bader_charge_e": 0.63}], "trapped_electrons": {"of_the_highest_filled_level": "In with 4 O has 19% (and gains 0.63 e), In with 5 O has 15% (and gains 0.41 e)", "closest_of_those_metals": "In–In at 2.80 Å, against 3.76 in the perfect film"}, "from_the_chosen_site_Å": 3.0, "film's_change": {"furthest_move": "In by 2.49 Å", "move_over_0.5_Å": "2 In and 5 O", "bonds_broken": "7 In–O", "bonds_made": "4 In–O"}, "atoms_within_3.5_Å_xyz": "H 0.00 0.00 0.00; O -0.19 0.34 0.91; O 0.53 0.14 -1.74; In 0.92 2.15 0.83; O 2.56 0.72 -0.16; O -2.72 -0.21 -0.17; Hf -2.31 1.21 1.26; O -1.19 2.76 0.40; In 0.15 -0.46 3.09; In -0.91 -0.02 -3.12; O 0.39 -2.39 2.26; O 1.03 2.87 -1.31; In 3.04 -1.28 -0.75; In 2.17 1.26 -2.33; O -1.94 -0.14 2.82", "H's_wavenumbers_cm⁻¹": [3228, 1004, 902], "trapped_electrons'_Kohn–Sham_level_eV": {"r²SCAN": -0.05, "HSE06": -0.5, "DD-PBE0": -1.11, "HISS": -0.92, "HSE06, relaxed": -0.68}, "formation_energy_eV": {"r²SCAN": 1.58, "HSE06": 1.34, "DD-PBE0": 1.06, "HISS": 1.06, "HSE06, relaxed": 1.31}, "of_which_the_images'_correction_in_r²SCAN_eV": 0.07, "relaxed_at_+1,_in_r²SCAN_at_the_lower_cutoff": {"over_the_form_given_at_+1_eV": 0.8, "film's_furthest_atom_from_its_first_place_Å": 2.91}}], "level_(+1/−1)_from_the_conduction_edge_eV": {"r²SCAN": 1.19, "HSE06": 1.04, "DD-PBE0": 0.75, "HISS": 0.7, "HSE06, relaxed": 1.0}, "that_level_with_each_form_at_−1_eV": {"searched as H⁻ on metal": {"r²SCAN": 1.19, "HSE06": 1.04, "DD-PBE0": 0.75, "HISS": 0.7, "HSE06, relaxed": 1.0}, "searched as a hydroxyl beside two trapped electrons": {"r²SCAN": 1.23, "HSE06": 1.04, "DD-PBE0": 0.76, "HISS": 0.76, "HSE06, relaxed": 1.01}}, "stable_charge_at_the_conduction_edge,_before_any_hop": {"r²SCAN": "+1", "HSE06": "+1", "DD-PBE0": "+1", "HISS": "+1", "HSE06, relaxed": "+1"}, "those_methods_agree_on_it": true, "notes": ["At charge +1, the film doesn't go back once the defect is undone, but in r²SCAN stays 0.38 eV over where it began.", "In the first form at −1, the film doesn't go back once the defect is undone, but in r²SCAN stays 0.14 eV over where it began.", "In the second form at −1, in r²SCAN, the highest filled level lies over the conduction edge or within 0.3 eV of it, so in a larger cell the band may take its electrons.", "In the second form at −1, the film doesn't go back once the defect is undone, but in r²SCAN stays 2.25 eV over where it began."], "note_on_the_runs": "A run of rough relaxations has up to four, with the time of all and the steps of the longest.", "run_times": ["rough r²SCAN relaxations of a search, in our DFT code, 60 runs (155 to 156 atoms): 68 to 2,948 s each on 4 vCPUs (AMD EPYC, Intel Xeon).", "relaxations with a learned potential, and not DFT, 2 runs (156 atoms): 8 s each on one shared H100.", "r²SCAN relaxation and single point, in our DFT code, 7 runs (155 to 156 atoms): 217 to 308 s each on 8 vCPUs (AMD EPYC, Intel Xeon).", "single points in HSE06, DD-PBE0, HISS, with the search for lower states, in our DFT code, 4 runs (155 to 156 atoms): 44 to 63 s each on one H100.", "HSE06 relaxation and single point, in our DFT code, 4 runs (155 to 156 atoms): 24 to 51 s each on one H100.", "r²SCAN force constants by finite differences, in our DFT code, 3 runs (156 atoms): 331 to 533 s each on 8 vCPUs (AMD EPYC, Intel Xeon).", "the molecule H₂ in each method, in our DFT code (2 atoms): 69 s on one H200.", "single points in r²SCAN, HSE06, DD-PBE0, HISS, with the search for lower states, in our DFT code (155 atoms): 130 s on one H100.", "single points in HSE06, with the search for lower states, in our DFT code (155 atoms): 38 s on one H100."]}